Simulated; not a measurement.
{"material": "amorphous Tb₀.₈Si₀.₂O₁.₆ on GaN", "family": "amorphous insulators on GaN and silicon carbide", "design": {"channel": "GaN", "host": "Tb", "guest": "Si", "share": 0.2, "nitrogen": 0}, "what": "one cell of amorphous Tb₀.₈Si₀.₂O₁.₆", "formula": "Tb32O64Si8", "method": "Quenched from the melt with the learned potential PET-MAD, which also gave the vibrations, and relaxed with its cell in r²SCAN (our DFT code). The gap with vibrations is from one snapshot, so its difference from the gap at rest is noisy. A gap is at Γ. It passes over one filled level for every 20 anions, and up to as many empty ones that are spread over fewer than ten atoms. The optical permittivity is from r²SCAN in VASP.", "check_against_measurements": {"summary": "Barriers for holes were compared with 18 photoemission values from three groups, mostly of simple oxides on GaN. A change of insulator within one group's values was 0.63 eV off, against 1.03 eV for predicting no change, but among the metal oxides alone it was hardly better than predicting no change. Barriers for electrons failed the same check (1.6 eV off, no better than no change), and oxynitrides, the interface's own dipole and the other properties are unchecked.", "properties": {"barrier for holes": {"bar": "missed, with an error in a change of 0.63 eV, where 0.5 was allowed and predicting no change gives 1.03", "least_change_taken_as_resolved": "0.65 eV"}}, "failed": {"barrier for electrons": "an error in a change of 1.63 eV, against a bar of 0.50 and 1.60 for predicting no change"}}, "known_limit": "Against 12 measured cases on GaN and SiC, ten of this method's conduction edges were within about 0.8 eV, as often high as low. MgO's was about 3 eV too low, and that of an oxide of Al and Ti 1.5 eV too high. So a change in the barrier for electrons between insulators was no better than predicting none. Where our DFT code holds a lanthanide's 4f shell in the core, it uses pslibrary's PAW files with an added f projector. That projector was set by agreement with VASP, so a repeat in VASP isn't wholly independent.", "caveats": ["The learned potential treated Tb as Y. DFT has Tb with its 4f shell in the core, so the edges leave out any 4f levels.", "By our own rule, a cell is partly crystallised if its cations' strongest Bragg peak is over half a perfect crystal's. Glassy ones have 0.15 to 0.4 of it, and some lie between.", "The hybrid's gaps of these glasses can miss those of real films by about 2 eV either way. Silica's is 9.9 eV against a measured 8.9 (Afanas'ev and Stesmans, 2000), and MgO's barriers on GaN are 2.3 eV for holes and 0.1 for electrons, against a measured 1.2 and 2.8 (Supardan and colleagues, 2019)."], "quench_ps": 13.8, "partly_crystallised": false, "density_g_cm3": 6.904, "optical_permittivity_zz": 3.447, "gap_ev": {"r2scan": 4.136, "hse06": 5.143, "dielectric_dependent_pbe0": 6.241, "dielectric_dependent_pbe0_with_vibrations": 6.085}, "cations": {"Si": {"anions_around": 4.0, "median_bond_angstrom": 1.634}, "Tb": {"anions_around": 6.344, "median_bond_angstrom": 2.327}}, "largest_force_left_ev_angstrom": 0.02, "structure_from_learned_potential": {"lattice_angstrom": [[11.567, 0.0, 0.0], [0.0, 11.567, 0.0], [0.0, 0.0, 11.567]], "sites_fractional": [["O", 0.3171, 0.2216, 0.8604], ["Tb", 0.5317, 0.6851, 0.8062], ["Tb", 0.4858, 0.9497, 0.637], ["O", 0.2122, 0.4337, 0.9813], ["Si", 0.77, 0.9712, 0.1294], ["O", 0.5655, 0.0472, 0.2978], ["O", 0.8865, 0.7002, 0.7628], ["Si", 0.6484, 0.4012, 0.8245], ["O", 0.0135, 0.7744, 0.948], ["O", 0.1975, 0.7236, 0.4634], ["Tb", 0.1878, 0.3897, 0.1673], ["O", 0.0881, 0.4573, 0.4897], ["O", 0.257, 0.0641, 0.3317], ["O", 0.0515, 0.162, 0.8974], ["Tb", 0.9929, 0.5422, 0.6794], ["Tb", 0.1942, 0.6076, 0.9143], ["O", 0.4877, 0.6603, 0.4159], ["O", 0.2806, 0.8091, 0.2361], ["Tb", 0.1888, 0.3432, 0.8017], ["O", 0.2232, 0.7413, 0.0307], ["O", 0.8431, 0.037, 0.8116], ["Tb", 0.3871, 0.1124, 0.2049], ["O", 0.5733, 0.8052, 0.9576], ["Tb", 0.0957, 0.8037, 0.1511], ["O", 0.085, 0.9857, 0.0911], ["O", 0.6124, 0.0563, 0.5245], ["O", 0.359, 0.8276, 0.7325], ["O", 0.8112, 0.3088, 0.1464], ["O", 0.4056, 0.6156, 0.9325], ["O", 0.9184, 0.489, 0.1999], ["Tb", 0.3212, 0.6323, 0.3029], ["Tb", 0.471, 0.4649, 0.0372], ["Tb", 0.4793, 0.2126, 0.7669], ["O", 0.6455, 0.8388, 0.7144], ["O", 0.5342, 0.4434, 0.4787], ["O", 0.3707, 0.4743, 0.2021], ["O", 0.834, 0.2071, 0.6209], ["Tb", 0.7754, 0.7348, 0.6002], ["O", 0.0264, 0.2892, 0.2286], ["Tb", 0.2265, 0.1002, 0.9721], ["Tb", 0.8159, 0.4739, 0.0306], ["O", 0.2415, 0.3229, 0.5962], ["O", 0.6731, 0.5855, 0.5509], ["O", 0.8615, 0.3537, 0.377], ["O", 0.8318, 0.9143, 0.0181], ["Tb", 0.0487, 0.836, 0.5491], ["Si", 0.9038, 0.3552, 0.2434], ["O", 0.9448, 0.7386, 0.2554], ["Tb", 0.0829, 0.1031, 0.2674], ["Tb", 0.9774, 0.2953, 0.5292], ["Si", 0.2204, 0.4077, 0.4836], ["O", 0.1833, 0.9569, 0.837], ["Tb", 0.389, 0.8121, 0.0583], ["Tb", 0.6662, 0.7119, 0.0931], ["O", 0.1928, 0.5303, 0.7339], ["Tb", 0.6725, 0.1966, 0.1976], ["O", 0.7143, 0.8022, 0.4343], ["O", 0.2505, 0.3282, 0.3697], ["Tb", 0.261, 0.1481, 0.512], ["Tb", 0.863, 0.8785, 0.3477], ["O", 0.8643, 0.4505, 0.5959], ["O", 0.2069, 0.9515, 0.6001], ["O", 0.0587, 0.9184, 0.3633], ["O", 0.434, 0.1832, 0.4194], ["Tb", 0.9985, 0.5874, 0.353], ["Tb", 0.5606, 0.8329, 0.3437], ["O", 0.0755, 0.1585, 0.4554], ["O", 0.3882, 0.1056, 0.647], ["Si", 0.537, 0.5792, 0.519], ["O", 0.0227, 0.34, 0.7194], ["O", 0.991, 0.5529, 0.8932], ["Tb", 0.4439, 0.3614, 0.3403], ["Si", 0.2267, 0.8843, 0.7268], ["Tb", 0.2819, 0.6481, 0.614], ["Si", 0.563, 0.1269, 0.416], ["Tb", 0.2584, 0.8914, 0.3988], ["Tb", 0.6783, 0.9525, 0.8898], ["O", 0.7149, 0.8637, 0.2047], ["O", 0.6727, 0.0541, 0.0684], ["O", 0.9521, 0.6758, 0.526], ["O", 0.3731, 0.0011, 0.057], ["Tb", 0.9939, 0.968, 0.9205], ["O", 0.4669, 0.6128, 0.6383], ["O", 0.1509, 0.5683, 0.2476], ["Tb", 0.7659, 0.0383, 0.6353], ["O", 0.6226, 0.3399, 0.7], ["O", 0.5024, 0.2704, 0.1794], ["O", 0.8449, 0.0415, 0.2263], ["O", 0.4329, 0.8993, 0.4646], ["Si", 0.9243, 0.6796, 0.8972], ["O", 0.7739, 0.3575, 0.8799], ["O", 0.2332, 0.2013, 0.137], ["O", 0.5014, 0.7318, 0.1879], ["O", 0.6446, 0.5402, 0.8299], ["Tb", 0.8996, 0.2301, 0.8066], ["O", 0.146, 0.7674, 0.7085], ["O", 0.3098, 0.5143, 0.4717], ["Tb", 0.7116, 0.3802, 0.5315], ["O", 0.8773, 0.912, 0.5546], ["O", 0.644, 0.5223, 0.0897], ["O", 0.6446, 0.24, 0.3888], ["O", 0.8169, 0.6606, 0.986], ["O", 0.544, 0.3471, 0.9049], ["O", 0.5944, 0.0659, 0.7713]]}, "structure_after_r2scan": {"lattice_angstrom": [[11.665, 0.062, -0.016], [0.062, 11.774, 0.343], [-0.016, 0.343, 11.102]], "sites_fractional": [["O", 0.3301, 0.2287, 0.8769], ["Tb", 0.5322, 0.6704, 0.8085], ["Tb", 0.4988, 0.9479, 0.6365], ["O", 0.1774, 0.4358, 0.98], ["Si", 0.7796, 0.9824, 0.1191], ["O", 0.5644, 0.0727, 0.2739], ["O", 0.8798, 0.7953, 0.794], ["Si", 0.6551, 0.3784, 0.8351], ["O", 0.0286, 0.7516, 0.9713], ["O", 0.1963, 0.7254, 0.4764], ["Tb", 0.164, 0.3973, 0.1741], ["O", 0.0922, 0.4542, 0.4893], ["O", 0.2434, 0.0679, 0.3453], ["O", 0.0624, 0.1438, 0.881], ["Tb", 0.9996, 0.524, 0.6725], ["Tb", 0.1894, 0.615, 0.9165], ["O", 0.4721, 0.6887, 0.4394], ["O", 0.2833, 0.8252, 0.2385], ["Tb", 0.1918, 0.3402, 0.806], ["O", 0.2442, 0.7098, 0.0646], ["O", 0.8607, 0.0361, 0.7939], ["Tb", 0.3701, 0.1294, 0.2168], ["O", 0.5715, 0.7943, 0.9604], ["Tb", 0.0971, 0.7896, 0.1652], ["O", 0.0925, 0.9738, 0.0891], ["O", 0.6192, 0.0604, 0.5073], ["O", 0.3748, 0.8129, 0.7292], ["O", 0.8011, 0.3175, 0.1394], ["O", 0.3907, 0.594, 0.9114], ["O", 0.9485, 0.474, 0.1599], ["Tb", 0.3186, 0.6393, 0.29], ["Tb", 0.4716, 0.4566, 0.0362], ["Tb", 0.4916, 0.1896, 0.7884], ["O", 0.6396, 0.8189, 0.713], ["O", 0.5476, 0.4722, 0.449], ["O", 0.3572, 0.4821, 0.194], ["O", 0.8289, 0.2212, 0.6023], ["Tb", 0.7758, 0.7395, 0.6034], ["O", 0.0062, 0.2783, 0.2647], ["Tb", 0.2254, 0.0952, 0.9779], ["Tb", 0.8052, 0.4855, 0.0083], ["O", 0.2514, 0.3186, 0.6018], ["O", 0.671, 0.5935, 0.566], ["O", 0.852, 0.3994, 0.3615], ["O", 0.8512, 0.9166, 0.0191], ["Tb", 0.0498, 0.8313, 0.5611], ["Si", 0.8965, 0.3601, 0.2316], ["O", 0.9279, 0.7289, 0.2561], ["Tb", 0.0709, 0.093, 0.2677], ["Tb", 0.9782, 0.2955, 0.504], ["Si", 0.2238, 0.4058, 0.4848], ["O", 0.2184, 0.9314, 0.8625], ["Tb", 0.3854, 0.8281, 0.0547], ["Tb", 0.6607, 0.7094, 0.1153], ["O", 0.1895, 0.5211, 0.7328], ["Tb", 0.6453, 0.2154, 0.1416], ["O", 0.7049, 0.804, 0.4328], ["O", 0.2449, 0.3282, 0.3685], ["Tb", 0.2593, 0.1413, 0.5269], ["Tb", 0.8608, 0.8744, 0.3429], ["O", 0.8656, 0.4544, 0.5784], ["O", 0.2083, 0.944, 0.615], ["O", 0.0576, 0.9055, 0.3624], ["O", 0.4336, 0.1858, 0.4177], ["Tb", 0.9767, 0.5752, 0.3578], ["Tb", 0.5535, 0.8548, 0.338], ["O", 0.0711, 0.142, 0.4799], ["O", 0.3919, 0.0932, 0.6702], ["Si", 0.5384, 0.5889, 0.5215], ["O", 0.0271, 0.3323, 0.708], ["O", 0.9506, 0.5764, 0.8596], ["Tb", 0.44, 0.3704, 0.3418], ["Si", 0.2444, 0.8687, 0.7401], ["Tb", 0.2913, 0.6374, 0.6194], ["Si", 0.5662, 0.1411, 0.399], ["Tb", 0.2596, 0.8912, 0.4073], ["Tb", 0.7091, 0.9153, 0.8719], ["O", 0.7087, 0.8806, 0.1958], ["O", 0.6932, 0.0661, 0.04], ["O", 0.953, 0.6751, 0.5397], ["O", 0.3783, 0.0129, 0.0723], ["Tb", 0.0067, 0.9527, 0.9087], ["O", 0.4686, 0.5812, 0.6495], ["O", 0.1376, 0.583, 0.2594], ["Tb", 0.7774, 0.0487, 0.6164], ["O", 0.6142, 0.3307, 0.7081], ["O", 0.4744, 0.2888, 0.1663], ["O", 0.8598, 0.0385, 0.2202], ["O", 0.4328, 0.9304, 0.4567], ["Si", 0.9165, 0.7033, 0.9031], ["O", 0.7902, 0.3523, 0.8695], ["O", 0.205, 0.2021, 0.1388], ["O", 0.493, 0.7398, 0.1956], ["O", 0.639, 0.5129, 0.8553], ["Tb", 0.9062, 0.2201, 0.799], ["O", 0.1613, 0.7555, 0.7347], ["O", 0.3138, 0.5087, 0.466], ["Tb", 0.7109, 0.3859, 0.5246], ["O", 0.8757, 0.9085, 0.544], ["O", 0.6368, 0.5242, 0.1008], ["O", 0.6362, 0.259, 0.3688], ["O", 0.8057, 0.6771, 0.9891], ["O", 0.5794, 0.3094, 0.942], ["O", 0.6177, 0.0476, 0.7618]]}, "run_times": ["r²SCAN and HSE06 on the channel's crystal in our DFT code (4 atoms): 11 s on 16 vCPUs (Intel Xeon).", "melt, quench and vibrations of the glass with PET-MAD, 6 runs (104 atoms): 1,886 to 2,023 s each on 4 vCPUs (AMD EPYC).", "r²SCAN relaxation of the glass in our DFT code, 6 runs (104 atoms): 145 to 637 s each on 16 vCPUs (AMD EPYC, Intel Xeon).", "levels of the glass in our DFT code, once with HSE06 and twice with dielectric-dependent PBE0, 6 runs (104 atoms): 287 to 531 s each on 16 vCPUs (Intel Xeon).", "melt and quench of the insulator on the channel with PET-MAD, 10 runs (281 atoms): 754 to 1,422 s each on 16 vCPUs (AMD EPYC, Intel Xeon).", "r²SCAN relaxation of the stack in our DFT code, 10 runs (371 atoms): 387 to 1,198 s each on 16 vCPUs (Intel Xeon)."]}